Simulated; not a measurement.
{"formula": "Sb2Se2S", "space_group": "R-3m", "property": "lattice thermal conductivity", "of": {"temperature_K": 600}, "method": {"name": "the phonons' Boltzmann equation with three-phonon, four-phonon and isotope scattering, and wave-like tunnelling between branches, on forces from r²SCAN+rVV10", "program": "The DFT code, phono3py 4.13 and FourPhonon 1.3, with our own scripts for the force constants", "known_error": "In our tests near 300 K, some in PBEsol, crystals that were too anharmonic for this method or had imaginary modes came out at 0.3 to 4 times the measured value."}, "notes": ["The crystal is taken as perfectly ordered, and any mixing of its elements on one kind of site, as in a solid solution, would usually lower the conductivity, and greatly if their masses differ widely.", "Wavevectors q are in the reciprocal axes of the conventional cell.", "The values leave out spin–orbit coupling.", "The remaining notes are on the crystal's structure and ground state.", "With spin–orbit coupling a gap in r²SCAN+rVV10 is usually too narrow, so it needn't be nearer the real one than the gap without."], "caution": "Some of these results are doubtful; see the notes after them.", "values": {"conductivity_W_per_m_K": null}, "structure": {"cell": {"a": 3.984, "c": 28.56}, "sites": [["Sb", "6c", 0, 0, 0.395], ["Se", "6c", 0, 0, 0.2169], ["S", "3a", 0, 0, 0]], "relaxed_in": "r²SCAN+rVV10", "starting_structure": "a calculated one from the Alexandria database"}, "ground_state": {"method": "r²SCAN+rVV10", "program": "dft", "energy_above_hull_meV_per_atom": 24, "magnetic_order": "none"}, "notes_on_the_results": {"notes": ["The conductivity isn't settled, since at 600 K the calculated widths of its phonons are on average 38.5% of their frequencies, counting none as over 100%, and we trust this perturbation theory only up to 8%. Without four-phonon scattering, whose calculated rates are unsure once they are so high, the mean width would be 24.3%. The fitted force constants give no imaginary phonon.", "Much of the heat would pass by tunnelling between modes, which this method overestimates in a crystal of weakly bound layers, chains or molecules. The solution itself came to 0.72 W/(m K), as a mean over directions. That and the figures below may be far off, and count as no values. In our tests, crystals that were too anharmonic mostly came out at 0.4 to 0.9 times their measured conductivities, but CuI at 4 times. The force constants were fitted to the forces in 114 randomly displaced supercells, without the long-range forces of Born charges, for which the crystal's gap in r²SCAN+rVV10 is too narrow.", "By direction, the solution came to 0.86 W/(m K) in the plane of a and b, and 0.46 along c. The lowest isn't settled, since much of it is tunnelling between modes, which this method overestimates across weakly bound layers or chains.", "The heat capacity is 1.57 MJ/(m³ K). In displacements as large as classical thermal motion's, the cubic forces are 25% of the harmonic ones. The strongest bonds set that figure, which says little of a loosely held atom. Over all the modes, most of which carry little heat, the phonons' widths are on average 38.5% of their frequencies, and would be 24.3% without four-phonon scattering. Four-phonon collisions make 26% of the scattering of those that carry the heat.", "Half of the heat is carried by phonons below 31 cm⁻¹, and nine tenths below 123, in a spectrum that reaches 247. Half is carried by free paths of over 3.7 nm, in modes that hold 0.98% of the heat capacity. Half is carried by phonons that are faster than 1.9 km/s, and half by those that live longer than 1.6 ps. These medians follow whichever modes still carry the heat, so more scattering can raise them.", "By frequency, in steps of 20 cm⁻¹ from zero, the shares of the heat are 29, 30, 12, 6, 8, 5, 3, 1, 1 and 3%, with 2% above 200. By branch, counted from the lowest at each wavevector, the first 6 carry 24, 22, 23, 4, 5 and 4%, and the other 9 together 17%.", "These are the 8 modes with the largest shares of the heat on this mesh of 2,601 wavevectors, each with its number of equivalent wavevectors, its frequency, speed and lifetime, and their joint share: branch 3 at q = (0, 0, 1/3), ×2, 10 cm⁻¹, 2.6 km/s, 65 ps, 5.1%; branch 1 at q = (1/17, 0, 0), ×6, 11 cm⁻¹, 2.0 km/s, 17 ps, 3.6%; branch 3 at q = (1/17, 0, 0), ×6, 23 cm⁻¹, 3.9 km/s, 3.7 ps, 3.0%; branch 1 at q = (0, 1/17, 1/3), ×6, 12 cm⁻¹, 1.7 km/s, 22 ps, 2.6%; branch 2 at q = (1/17, 0, 0), ×6, 13 cm⁻¹, 2.2 km/s, 9.1 ps, 2.4%; branch 3 at q = (1/17, 0, 1/3), ×6, 23 cm⁻¹, 3.6 km/s, 4.3 ps, 2.3%; branch 2 at q = (0, 1/17, 1/3), ×6, 13 cm⁻¹, 2.0 km/s, 12 ps, 2.1%; branch 1 at q = (1/17, 0, 1/3), ×6, 14 cm⁻¹, 2.0 km/s, 11 ps, 1.9%. The modes nearest Γ also stand for the longer waves that the mesh misses, so their shares, and those of the lowest frequencies, depend on the mesh. The four-phonon rates are sampled at random, so the lifetime and share of a mode that is scattered mostly that way can be far off.", "It would be 18% higher without four-phonon scattering, the same with one isotope of each element, and the same by relaxation times. Tunnelling between modes gives 62% of it, or 0.45 W/(m K), which is left out of the shares of the heat above. Our own correction for the longest sound waves, which phono3py's mesh samples poorly, gives 4% of the conductivity. In grains of 100 nm, whose walls scatter every phonon, it is 0.69 W/(m K), or 96% as much. Of the heat in those grains, tunnelling aside, half is carried below 37 cm⁻¹ and nine tenths below 129, and the lowest three branches carry 66%. Tunnelling isn't calculated again for the mean values without four-phonon scattering, with one isotope of each element and in grains, but is held at 0.45 W/(m K).", "By the fitted force constants, the lowest optical mode at Γ is 48 cm⁻¹, moving the atoms mostly perpendicular to c, with 77% of its kinetic energy on Sb and 23% on Se; and the lowest mode of the waves that double the cell, at q = (0, 0, 3/2), is 18 cm⁻¹, moving the atoms mostly perpendicular to c, with 67% of its kinetic energy on Sb and 28% on Se. Under 40 cm⁻¹ the fit can be off by tens of cm⁻¹, and can hide a weak instability.", "At 600 K its phonons are strongly damped. Heat then also shifts their frequencies, which is left out, and can change the value by a third or more.", "A separate calculation of its harmonic spectrum, by frozen waves, found no imaginary mode at its own wavevectors.", "The remaining notes are on the crystal's structure and ground state.", "Learned potentials relaxed some other structures of this formula and put them higher, and DFT didn't calculate them, so one may still be lower.", "In r²SCAN+rVV10, a gap as narrow as this crystal's is often half the real one, or less."]}, "run_times": {"this_property": ["Drawing of randomly displaced supercells: 1 s on 4 vCPUs (AMD EPYC).", "r²SCAN+rVV10 single point, 118 runs: from 9 s (20 atoms, 3×3×3 k-mesh) to 55 s (30 atoms, 72 k-points) on 16 vCPUs (AMD EPYC), summing to 37 min.", "phono3py and FourPhonon, phonon Boltzmann transport with three-phonon scattering and randomly sampled four-phonon processes, after a fit of force constants to given forces (5 atoms, 2,601 three-phonon q-points): 3.6 min on 16 vCPUs (Intel Xeon).", "Together these used 11 vCPU-hours."]}}